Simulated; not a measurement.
{"formula": "GdMn2O5", "space_group": "Pbam", "property": "lattice thermal conductivity", "of": {"temperature_K": 600}, "method": {"name": "the phonons' Boltzmann equation with three-phonon, four-phonon and isotope scattering but none by spins, and wave-like tunnelling between branches, on forces from r²SCAN+U", "program": "The DFT code, phono3py 4.13 and FourPhonon 1.3, with our own scripts for the force constants", "known_error": "In our test of r²SCAN near 300 K on 44 crystals that are bonded in three dimensions, it lay typically 13% above single crystals' measured values and 50% above polycrystals', and one in ten was off by a factor of 2. None of those was a metal or a magnet, or held hydrogen."}, "notes": ["The conductivity is a mean over directions, for the perfect lattice as it is at 0 K, whether or not that survives to this temperature.", "The force constants were fitted to the forces in 22 randomly displaced supercells, with Born charges found by perturbation theory with PBEsol+U, on the crystal as relaxed in that, with a U of 3.9 eV on Mn.", "The strongest bonds set the cubic forces' share, which says little of a loosely held atom.", "The carriers' medians are weighted by the heat that each mode carries, and that of the free path needn't be the product of the other two. These medians follow whichever modes still carry the heat, so more scattering can raise them.", "Branches are counted from the lowest at each wavevector.", "The phonons' mesh has 175 wavevectors, and a listed mode's share of the heat is that of all its equivalent wavevectors together. The modes nearest Γ also stand for the longer waves that the mesh misses, so their shares, and those of the lowest frequencies, depend on the mesh.", "Tunnelling between branches is in the conductivity, and is left out of the shares of the heat and of the medians.", "An element's sites are numbered in the order in which the structure lists them.", "The heat capacity and the diffusivity too are the vibrations' alone.", "Wavevectors q are in the reciprocal axes of the conventional cell.", "The remaining notes are on the crystal's structure and ground state.", "In our tests on oxides, the gap in r²SCAN with a U missed measured ones by 0.5 eV on average, and was about as often too wide as too narrow.", "r²SCAN+U can choose the wrong magnetic order, or give one to a crystal that really has none."], "values": {"conductivity_W_per_m_K": 5.4, "conductivity_by_axis_W_per_m_K": {"a": 4.3, "b": 5.5, "c": 6.5}, "isotopically_pure_conductivity_W_per_m_K": 5.5, "conductivity_in_100_nm_grains_W_per_m_K": 3.8, "conductivity_by_axis_within_one_100_nm_grain_W_per_m_K": {"a": 2.8, "b": 3.9, "c": 4.6}, "frequency_below_which_heat_is_carried_in_100_nm_grains_cm-1": {"50%": 78, "90%": 294}, "percent_of_heat_by_the_lowest_three_branches_in_100_nm_grains": 63, "lattice_thermal_diffusivity_mm2_per_s": 1.6, "isochoric_heat_capacity_MJ_per_m3_K": 3.41, "heat_carriers": {"median_free_path_nm": 43, "median_speed_km_per_s": 3.3, "median_lifetime_ps": 9.7, "percent_of_heat_capacity_that_carries_half_the_heat": 0.46}, "frequency_below_which_heat_is_carried_cm-1": {"50%": 65, "90%": 197}, "percent_of_heat_by_frequency_cm-1": {"0 to 50": 29, "50 to 100": 47, "100 to 150": 8, "150 to 200": 6, "200 to 250": 2, "250 to 300": 1, "300 to 350": 2, "over 350": 5}, "percent_of_heat_by_branch": {"1": 27, "2": 23, "3": 24, "4": 2, "5": 2, "6": 0, "7 to 96": 21}, "modes_that_carry_the_most_heat": [{"branch": 3, "at": "q = (0, 0, 1/7)", "equivalent_wavevectors": 2, "frequency_cm-1": 60, "speed_km_per_s": 6.8, "lifetime_ps": 22, "percent_of_heat": 4.9}, {"branch": 3, "at": "q = (1/5, 0, 0)", "equivalent_wavevectors": 2, "frequency_cm-1": 51, "speed_km_per_s": 5.4, "lifetime_ps": 21, "percent_of_heat": 3.4}, {"branch": 3, "at": "q = (1/5, 1/5, 0)", "equivalent_wavevectors": 4, "frequency_cm-1": 75, "speed_km_per_s": 5.9, "lifetime_ps": 11, "percent_of_heat": 3.3}, {"branch": 1, "at": "q = (0, 0, 1/7)", "equivalent_wavevectors": 2, "frequency_cm-1": 29, "speed_km_per_s": 3.5, "lifetime_ps": 55, "percent_of_heat": 3.3}, {"branch": 3, "at": "q = (0, 1/5, 0)", "equivalent_wavevectors": 2, "frequency_cm-1": 58, "speed_km_per_s": 7.0, "lifetime_ps": 15, "percent_of_heat": 3.2}, {"branch": 1, "at": "q = (1/5, 0, 1/7)", "equivalent_wavevectors": 4, "frequency_cm-1": 41, "speed_km_per_s": 3.1, "lifetime_ps": 35, "percent_of_heat": 2.9}, {"branch": 2, "at": "q = (1/5, 0, 0)", "equivalent_wavevectors": 2, "frequency_cm-1": 31, "speed_km_per_s": 3.3, "lifetime_ps": 47, "percent_of_heat": 2.9}, {"branch": 3, "at": "q = (1/5, 0, 1/7)", "equivalent_wavevectors": 4, "frequency_cm-1": 78, "speed_km_per_s": 5.8, "lifetime_ps": 8.9, "percent_of_heat": 2.7}], "heat_capacity_weighted_anharmonic_linewidth_percent_of_frequency": 2.3, "cubic_forces_at_classical_thermal_displacements_percent_of_harmonic": 19, "four_phonon_percent_of_heat_carrying_phonons_scattering": 5, "tunnelling_percent_of_conductivity": 10}, "structure": {"cell": {"a": 7.352, "b": 8.552, "c": 5.701}, "sites": [["Gd", "4g", 0.1388, 0.3281, 0], ["Mn", "4e", 0, 0, 0.2558], ["Mn", "4h", 0.0881, 0.6501, 0.5], ["O", "4f", 0, 0.5, 0.2741], ["O", "4g", 0.1605, 0.0542, 0], ["O", "4h", 0.1513, 0.0657, 0.5], ["O", "8i", 0.1029, 0.7943, 0.2454]], "relaxed_in": "r²SCAN+U (U = 1.7 eV on Mn)", "starting_structure": "a measured one from the Crystallography Open Database"}, "ground_state": {"method": "r²SCAN+U", "program": "dft", "energy_above_hull_meV_per_atom": 0, "magnetic_order": "antiferromagnetic"}, "notes_on_the_results": {"notes": ["The forces are those of the antiferromagnetic state that was calculated, at 0 K. Its spins or orbitals then have less symmetry than the crystal, so the fit averages the force constants over their domains, and misses the harmonic forces by 0.4%. Heat that the spins carry is left out, and so is their scattering of phonons. That scattering would lower the lattice's part, above all where the spins are disordered. In our test at 300 K, MnF₂, MnO and MnTe, and NiO and Fe₂O₃ with a U, came out at 0.7 to 1.4 times their measured conductivities, but Cr₂O₃ at 3.4 times.", "The conductivity would be 5% higher without four-phonon scattering, and unchanged in the relaxation-time approximation.", "Our own correction for the longest sound waves, which phono3py's mesh samples poorly, gives 18% of the conductivity.", "The grains' walls are taken to scatter every phonon. The conductivity in grains includes 0.55 W/(m K) of tunnelling, which was calculated again with the walls' scattering added to the modes' widths. The values by axis within one grain include tunnelling.", "Tunnelling isn't calculated again for the mean values without four-phonon scattering and with one isotope of each element, but is held at 0.55 W/(m K).", "By the fitted force constants, the lowest optical mode at Γ is 99 cm⁻¹, moving the atoms mostly along a, with 55% of its kinetic energy on Gd, 23% on Mn (18% on Mn1) and 23% on O; and the lowest mode of the waves that double the cell, at q = (0, 1/2, 0), is 63 cm⁻¹, moving the atoms mostly along a, with 53% of its kinetic energy on Gd, 26% on Mn (13% on Mn1 and 12% on Mn2) and 21% on O. A mode can be low because its atoms are heavy, so these shares needn't show which atom is held most loosely.", "A separate calculation of its harmonic spectrum, by frozen waves, found no imaginary mode at its own wavevectors."]}, "run_times": {"this_property": ["Drawing of randomly displaced supercells: 6 s on 4 vCPUs (Intel Xeon).", "r²SCAN+U single point, 24 runs (spin-polarised): from 2.1 min (192 atoms, 3 k-points) to 11 min (256 atoms, 4 k-points) on 16 vCPUs, summing to 2.3 h.", "r²SCAN+U single point, 2 runs (320 atoms, 8 k-points, spin-polarised): 13 to 28 min each on 32 vCPUs (Intel Xeon).", "PBEsol+U single point, 2 runs (64 atoms, 12 k-points, spin-polarised): 60 to 78 s each on 4 vCPUs.", "PBEsol+U single point (64 atoms, 64 k-points, spin-polarised): 67 s on 16 vCPUs (AMD EPYC).", "PBEsol+U search for the lowest filling of the orbitals (64 atoms, 6 k-points, spin-polarised, light settings): 2.3 min on 4 vCPUs (AMD EPYC).", "PBEsol+U relaxation (64 atoms, 12 k-points, spin-polarised, 6 steps): 41 s on 16 vCPUs (AMD EPYC).", "PBEsol+U single point with band energies, 2 runs (64 atoms, 64 k-points, spin-polarised): 1.8 min (bands at 23 k-points) and 2.1 min (bands at 33 k-points) on 16 vCPUs.", "PBEsol+U DFPT permittivity and Born charges with their ground state (64 atoms, 24 k-points, further k-points of its own for the field's response, spin-polarised): 2.4 min on 16 vCPUs (AMD EPYC).", "phono3py and FourPhonon, phonon Boltzmann transport with three-phonon scattering and randomly sampled four-phonon processes, after a fit of force constants to given forces (32 atoms, 175 three-phonon q-points): 12 min on 16 vCPUs (AMD EPYC).", "Together these used 63 vCPU-hours."]}}